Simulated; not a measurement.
{"subject": "Segregation of Ge to the coincidence interface of Mo(110) with Al-terminated α-Al2O3(0001)", "series": ["Guests at the coincidence interface of Mo(110) with Al-terminated α-Al2O3(0001), in which the guest changes", "Ge at the interfaces of Mo (bcc), in which the other material or the faces that meet changes"], "method": "Plane-wave PAW r²SCAN, at a cutoff of 540 eV, with no spin–orbit coupling, zero-point energy or entropy. The periodic cell has 150 sites and one guest for every 0.77 nm² of the interface, 8.2 Å from its images. Its size is fixed, and its second interface, whose atoms are held, is 13.8 Å away across the Mo. The learned potential PET-MAD proposed forms at the interface from 40 starts. r²SCAN relaxed 7 of those forms, mostly the likeliest to be lowest. The perfect crystal, in a cell of 128 sites, was searched likewise. The starts had the guest both on sites and in holes, and an atom that it replaces goes to the perfect crystal. A guest beside a vacancy wasn't tried, and a large one may lie lower there. Nor was it tried on the sites of the Al2O3 or inside that, where it may lie lower. Relaxations ran to 0.015 eV/Å, looser than the program's default, on 5 k-points with a Gaussian smearing of 0.25 eV. Each energy is a single point on 31 k-points, at a smearing of 0.15 eV, with a search for lower electronic states, extrapolated to no smearing. In those the program solves a few k-points and interpolates to the rest, which isn't its default, and the search's trials take a coarser mesh. The other cells' meshes are about as dense. The other methods are such single points on r²SCAN's lowest structures, scaled to their own volume of Mo: PBEsol (510 eV, lengths × 0.9932) and RPBE (510 eV, lengths × 1.008). Neighbours are an element's atoms up to 1.25 times as far as its nearest. A segregation energy is a form's energy less that of the guest's lowest form in the perfect crystal, so a negative one means that the interface binds it. Whether the guest would dissolve or precipitate isn't tested.", "known_errors": "In our tests on 6 cases at interfaces, twice the area moved the lowest segregation energy by 0.04 eV on average (8% of the mean size, and at most 0.11 eV), and the change in the work of separation by 0.07 eV on average (8% of the mean size, and at most 0.18 eV). Harder searches on other potentials found a form over 0.05 eV lower, in the bulk or at the interface, in none of 20 random cases, and on the faces in 4 of 20. None of those tests had a compound wire or SiO2. ", "lab_check": "Too few measurements could be compared to pass or fail our segregation energies at interfaces. Against the only one, a loosely measured enthalpy at Al's interface with Al₂O₃, r²SCAN bound the guest too weakly, by 57% of the measured size.", "clean_interface": {"method": "r²SCAN", "surface_cells_of_wire_and_partner": [11, 4], "angle_between_their_shortest_lattice_vectors_deg": 7.1, "wire_strain_percent": 0, "partner_principal_strains_percent": [2.4, -3.9], "wire_thickness_A": 13.8, "partner_thickness_A": 10.2, "wire_atoms_in_a_full_layer": 11, "wire_atoms_added_at_the_interface": 4, "wires_outer_layers": [{"atoms": 4, "spacing_from_the_partners_first_layer_A": 0.72}, {"atoms": 11, "spacing_from_the_partners_first_layer_A": 2.68}], "pairs_across_the_interface": {"Mo-Al": {"shortest_A": 2.71, "within_3.3_A": {"pairs_per_nm2": 31.1, "mean_A": 3.03}}, "Mo-O": {"shortest_A": 1.98, "within_2.64_A": {"pairs_per_nm2": 14.2, "mean_A": 2.2}}}, "work_of_separation_J_m2": 2.13, "parted_face": "The faces keep the interface's own arrangement or number of atoms, so they aren't both perfect.", "work_of_adhesion_against_a_perfect_face_J_m2": 1.45, "work_of_parting_one_layer_within_the_wire_J_m2": 5.92, "found_by": "learned potentials' searches over translations and the number of the wire's atoms, with the lowest forms relaxed in r²SCAN. The orientation and termination were chosen, and the interface was kept sharp.", "works_between_the_materials": "They're of this form in a slab with the oxide's far face bare, since a second interface raises them."}, "in_the_perfect_crystal": [{"form": "in place of Mo", "r²SCAN": {"site_without_the_guest": {"neighbours": "14 Mo at a mean 2.91 Å", "Voronoi_volume_A3": 15.6}, "guest_to_neighbours_A": {"Mo": [2.75, 2.75, 2.75, 2.75, 2.76, 2.76, 2.76, 2.76, 3.12, 3.12, 3.12, 3.12, 3.12, 3.12]}, "guest_Voronoi_volume_A3": 15.9, "largest_move_of_the_host_A": 0.03, "guest_Bader_charge_e": -0.57}}], "at_the_interface": [{"form": "in place of Mo, 1.6 Å from the plane", "such_places_per_nm2": 1.3, "r²SCAN": {"site_without_the_guest": {"neighbours": "10 Mo at a mean 2.88 Å, 2 Al at a mean 3.09 Å and 1 O at a mean 3.49 Å", "Voronoi_volume_A3": 17.3}, "guest_to_neighbours_A": {"Mo": [2.72, 2.72, 2.73, 2.73, 2.77, 2.78, 3.02, 3.07, 3.12, 3.15], "Al": [3.02, 3.33], "O": [3.42]}, "guest_Voronoi_volume_A3": 17.8, "largest_move_of_the_host_A": 0.09, "guest_Bader_charge_e": -0.75, "segregation_energy_eV": -0.82}}, {"form": "in place of Mo, 1.6 Å from the plane", "such_places_per_nm2": 1.3, "r²SCAN": {"site_without_the_guest": {"neighbours": "11 Mo at a mean 2.89 Å and 1 Al at a mean 3.07 Å", "Voronoi_volume_A3": 17.7}, "guest_to_neighbours_A": {"Mo": [2.73, 2.74, 2.78, 2.78, 2.79, 2.82, 2.96, 3.02, 3.09, 3.17, 3.22], "Al": [3.08], "O": [3.58, 3.92, 3.97]}, "guest_Voronoi_volume_A3": 18.4, "largest_move_of_the_host_A": 0.13, "guest_Bader_charge_e": -0.65, "segregation_energy_eV": -0.79}}, {"form": "interstitial, 0.2 Å from the plane, towards the Al2O3", "such_places_per_nm2": 1.3, "r²SCAN": {"nearest_site_of_the_clean_cell_A": 1.82, "guest_to_neighbours_A": {"O": [1.8], "Mo": [2.48, 2.49, 2.83, 2.84, 2.89, 2.94]}, "guest_Voronoi_volume_A3": 14.3, "largest_move_of_the_host_A": 1.1, "guest_Bader_charge_e": -0.05, "segregation_energy_eV": -0.72}}, {"form": "in place of Mo, 1.6 Å from the plane (the roomiest site)", "such_places_per_nm2": 1.3, "r²SCAN": {"site_without_the_guest": {"neighbours": "11 Mo at a mean 2.89 Å, 1 Al at a mean 3.18 Å and 4 O at a mean 4.09 Å", "Voronoi_volume_A3": 17.9}, "guest_to_neighbours_A": {"Mo": [2.7, 2.72, 2.72, 2.78, 2.79, 2.81, 2.9, 2.97, 3.12, 3.28, 3.33], "Al": [3.21], "O": [3.55, 3.96, 4.22, 4.26]}, "guest_Voronoi_volume_A3": 18.4, "largest_move_of_the_host_A": 0.09, "guest_Bader_charge_e": -0.63, "segregation_energy_eV": -0.67}}, {"form": "in place of Mo, 1.6 Å from the plane", "such_places_per_nm2": 1.3, "r²SCAN": {"site_without_the_guest": {"neighbours": "11 Mo at a mean 2.89 Å and 1 Al at a mean 2.91 Å", "Voronoi_volume_A3": 17.1}, "guest_to_neighbours_A": {"Mo": [2.71, 2.73, 2.75, 2.8, 2.85, 2.86, 2.87, 3.08, 3.13, 3.27, 3.29], "Al": [2.85], "O": [3.59, 3.76, 4.06, 4.31]}, "guest_Voronoi_volume_A3": 17.9, "largest_move_of_the_host_A": 0.12, "guest_Bader_charge_e": -0.88, "segregation_energy_eV": -0.65}}, {"form": "in place of Mo, 1.6 Å from the plane", "such_places_per_nm2": 1.3, "r²SCAN": {"site_without_the_guest": {"neighbours": "8 Mo at a mean 2.72 Å", "Voronoi_volume_A3": 16.8}, "guest_to_neighbours_A": {"Mo": [2.6, 2.66, 2.68, 2.68, 2.74, 2.79, 2.79, 2.83, 3.04, 3.04, 3.16]}, "guest_Voronoi_volume_A3": 16.8, "largest_move_of_the_host_A": 0.18, "guest_Bader_charge_e": -0.59, "segregation_energy_eV": -0.45}}, {"form": "in place of Mo, 0.3 Å from the plane, towards the Al2O3 (the tightest site)", "such_places_per_nm2": 1.3, "r²SCAN": {"site_without_the_guest": {"neighbours": "3 O at a mean 2.22 Å, 6 Mo at a mean 2.71 Å and 4 Al at a mean 2.88 Å", "Voronoi_volume_A3": 12.4}, "guest_to_neighbours_A": {"O": [2.03, 2.17], "Mo": [2.45, 2.52, 2.65, 2.73, 2.92, 2.98], "Al": [2.64, 2.82, 2.89]}, "guest_Voronoi_volume_A3": 12.7, "largest_move_of_the_host_A": 0.19, "guest_Bader_charge_e": 0.03, "segregation_energy_eV": 0.5}}], "lowest_form": {"segregation_energy_eV": {"r²SCAN": -0.82, "PBEsol": -0.66, "RPBE": -0.74}, "agreement": "The methods agree on the sign. In r²SCAN, PBEsol and RPBE the interface binds the guest. They span 0.16 eV, or 20% of the largest."}, "cohesion": {"method": "The cell is parted between its two materials by 13 Å of vacuum, with a dipole correction, and relaxed. The change in the work of separation is the guest's energy on the faces less that in its lowest form at the interface (Rice and Wang's measure), so a positive one strengthens it and a negative one embrittles it. This is ideal brittle parting, with no plasticity, and it matters only as far as the guest gathers there. r²SCAN relaxed 4 of the potential's forms on the faces. The two materials stay joined at the cell's second interface.", "lab_check": "This sort missed its lab check, of the sign of a guest's effect on adhesion. With the guest in the lowest form that counted on either face, r²SCAN (in some cases r²SCAN+rVV10) had the right sign in 12 of 13 cases where it lowers a measured adhesion, and in 6 of 11 where it raises one (3 of 11 before we found values on oxides' faces unsound, and stopped counting them). With the guest kept on the wire's face those were 9 of 13 and 9 of 11. Most of the measurements are loose, and a bare face can be far more reactive than a real one.", "with_the_guest_on_the_face_of_the_wire": {"form": "in place of Mo, in the outermost plane of the face of Mo, which is only of adatoms", "r²SCAN": {"site_without_the_guest": {"neighbours": "4 Mo at a mean 2.57 Å"}, "guest_to_neighbours_A": {"Mo": [2.57, 2.6, 2.61, 2.75, 3.09]}, "largest_move_of_the_host_A": 0.12, "guest_Bader_charge_e": -0.51, "change_in_work_function_eV": 0.33, "segregation_energy_eV": -2.53}, "change_in_work_of_separation_eV_per_guest": {"r²SCAN": -1.71, "PBEsol": -1.74, "RPBE": -1.62}, "at_this_coverage": {"r²SCAN": {"J_m2": -0.35, "percent_of_the_clean_work": -16.7}}, "agreement": "The methods agree on the sign. In r²SCAN, PBEsol and RPBE it lowers the work of this parting, which may not be the easiest. They span 0.12 eV, or 7% of the largest."}, "with_the_guest_on_the_face_of_the_other_material": "No value is given. In this cell a guest there can trade electrons with the wire, through the second interface, which it couldn't once they were parted. "}, "structure": {"about": "The lowest form at the interface, relaxed in r²SCAN, in Å, from the guest outwards. The interface is normal to z.", "cell": [[6.367, 5.145, 0.0], [-5.457, 7.718, 0.0], [0.177, 0.092, 24.071]], "atoms": "Ge 0.00 0.00 0.00; Mo -0.92 -1.26 -2.23; Mo 2.72 0.02 0.11; Mo 0.92 1.32 -2.20; Mo -2.73 0.04 0.04; Mo -0.90 2.61 0.10; Mo 0.92 -2.62 0.08; Al 0.79 1.45 2.53; Mo -1.72 -2.49 0.01; Mo 1.78 -1.25 -2.16; Mo -1.79 1.31 -2.20; Mo 1.81 2.58 0.03; Al -0.53 -1.66 2.84; O 0.11 -0.06 3.42; Mo -3.60 -1.25 2.00; O -0.27 2.51 3.60; Mo 0.02 -3.84 -2.17; Mo 3.68 1.44 1.98; Mo -3.64 -1.26 -2.18; Mo 0.00 0.02 -4.42; O -2.42 0.73 3.64; O 2.23 1.33 3.59; Mo 3.63 1.31 -2.18; Mo -0.01 3.88 -2.16; Mo 3.66 -2.56 0.06; Mo -3.65 2.60 0.07; Mo 0.08 4.00 2.03; O 2.39 -1.30 3.69; O -2.19 -1.93 3.56; Mo -0.06 -4.27 2.01; Al -3.13 2.17 2.90; O 0.27 -3.03 3.71; Al -0.92 1.06 4.59; Al 3.87 -1.19 2.77; Al 1.61 -0.10 4.88; Mo 0.92 -2.55 -4.40; Mo 4.52 -1.27 -2.17; Mo 2.73 -3.84 -2.15; Mo 2.73 0.02 -4.41; Mo -0.92 2.60 -4.39; Mo -2.73 0.03 -4.41; Mo -4.56 1.30 -2.18; Mo -0.96 -5.17 -0.03; Mo 0.91 5.19 0.02; Mo -1.82 -2.55 -4.41; Mo 1.81 2.59 -4.41; Al 1.90 -2.80 4.56; Al -3.04 -0.62 4.91; O -2.58 3.65 3.71; O 4.63 0.43 3.56; O 0.56 1.21 5.77; O -1.43 -0.36 5.75; O 1.87 4.43 3.68; O 1.00 -1.61 5.77; Al 3.63 1.74 4.69; Mo 3.63 -2.56 -4.38; Mo -3.64 2.59 -4.38; Al -1.17 3.80 4.91; O -4.83 2.09 3.60; O -0.57 5.29 3.57; O -1.69 2.23 5.82; O 3.12 0.33 5.82; Al -0.24 -4.50 4.97; O -1.29 -3.25 5.82; Mo 0.91 1.31 -6.62; Mo -0.91 -1.27 -6.63; Mo -0.92 -5.13 -4.40; Mo 0.91 5.17 -4.40; Al -0.57 -1.71 6.68; Mo -1.82 1.31 -6.62; Mo 1.82 -1.28 -6.63; O 2.81 2.93 5.79; O -4.03 0.65 5.83; O 0.38 4.19 5.80; O 3.29 -2.62 5.84; O 1.30 -4.17 5.84; Al -0.83 1.05 7.20; Al 1.23 2.78 6.66; Al 0.93 5.68 4.55; Mo 0.00 -3.84 -6.62; Mo 3.63 1.30 -6.63; Mo -3.64 -1.27 -6.64; Mo 0.00 3.88 -6.63; Al -3.31 2.15 6.71; Al 3.97 -1.08 6.68; Al 1.91 -2.83 7.18; O 0.03 -0.34 7.98; O 5.54 -0.93 5.75; Mo 2.72 -3.84 -6.63; Mo -4.55 1.30 -6.62; Mo 4.55 -1.27 -6.62; Al 3.73 1.68 7.25; O -0.14 2.57 8.00; O -2.44 0.91 8.00; O 2.10 1.59 8.00; O -1.97 -1.91 7.97; O 2.57 -1.27 7.95; O 0.29 -2.92 7.98; Mo 0.00 0.03 -8.88; Al 0.99 5.53 7.20; O -2.71 3.48 8.00; Al 1.57 -0.02 9.01; O 4.59 0.27 7.96; O 1.84 4.14 8.02; Mo 2.70 -0.01 -8.81; Mo -0.88 2.59 -8.84; Mo -2.74 0.00 -8.85; Mo 0.89 -2.56 -8.89; Mo -1.80 -2.53 -8.84; Mo 1.79 2.60 -8.89; Al -0.54 -1.78 9.25; O -4.71 1.93 8.00; Al -2.98 -0.65 9.03; O -0.61 5.42 8.00; Al 1.28 2.75 9.30; Al -1.19 3.81 9.04; Mo -3.65 2.61 -8.84; Mo 3.66 -2.56 -8.89; Al -3.29 2.09 9.30; Al -0.28 -4.54 9.02; Al 3.98 -1.15 9.26; O -1.49 -0.53 10.13; O 0.98 -1.43 10.14; Mo -0.89 -5.15 -8.86; O 0.79 1.25 10.21; Mo 0.92 5.16 -8.90; O 3.05 0.15 10.06; O -1.76 2.37 10.17; O -1.09 -3.27 10.09; Al -0.85 0.98 10.71; O -3.84 0.60 10.17; O 3.41 -2.66 10.08; O 0.28 3.96 10.23; O 2.80 3.09 10.19; Mo -1.82 1.34 -10.87; O 1.18 -4.37 10.14; Mo -0.96 -1.27 -11.06; Mo 1.82 -1.25 -11.00; Al 1.81 -2.84 10.70; Mo 0.90 1.27 -11.11; Al 3.66 1.65 10.71; Mo 3.63 1.28 -10.79; O 5.47 -0.83 10.18; Mo -0.03 -3.86 -11.07; Mo -0.01 3.86 -11.08; Mo -3.62 -1.36 -11.11; Mo 2.74 -3.83 -10.95; Mo -4.48 1.29 -10.98; Mo 4.57 -1.23 -11.05; Al 0.90 5.51 10.73"}, "run_times": ["relaxations with the learned potential PET-MAD, which propose the guest's sites, 3 runs (128 to 150 atoms): 70 to 258 s each on 16 vCPUs (AMD EPYC, Intel Xeon).", "r²SCAN relaxation, 14 runs (128 to 151 atoms): 162 to 1,568 s each on 8 vCPUs (AMD EPYC, Intel Xeon).", "r²SCAN single point, with a search for lower electronic states, in the DFT code, 2 runs (128 to 150 atoms): 38 to 55 s each on one H200.", "r²SCAN single point, with a search for lower electronic states, in the DFT code, 9 runs (128 to 151 atoms): 460 to 1,937 s each on 16 vCPUs (AMD EPYC, AMD EPYC 9755, Intel Xeon).", "PBEsol stresses of the perfect crystal, for its lattice, in the DFT code (1 atoms): 5 s on 16 vCPUs (AMD EPYC).", "PBEsol single point, with a search for lower electronic states, in the DFT code, 4 runs (128 to 150 atoms): 25 to 32 s each on one H100.", "PBEsol single point, with a search for lower electronic states, in the DFT code, 3 runs (128 to 150 atoms): 30 to 36 s each on one H200.", "RPBE stresses of the perfect crystal, for its lattice, in the DFT code (1 atoms): 4 s on 16 vCPUs (AMD EPYC).", "RPBE single point, with a search for lower electronic states, in the DFT code, 4 runs (128 to 150 atoms): 20 to 31 s each on one H100.", "RPBE single point, with a search for lower electronic states, in the DFT code, 3 runs (128 to 150 atoms): 22 to 30 s each on one H200.", "r²SCAN relaxation (150 atoms): 20 s on one H200.", "r²SCAN relaxation, 5 runs (150 to 151 atoms): 15 to 20 s each on one H100.", "r²SCAN single point, with a search for lower electronic states, in the DFT code, 2 runs (150 atoms): 56 to 57 s each on one H100."]}